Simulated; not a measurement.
{"what": "the As 3d XPS line at a defect", "defect": "one of the stack's own As–As bonds", "passivant": "2 H", "place": "1.2 Å into the In₀.₅Ga₀.₅As from interface 1, the upper As-terminated (001) face of In₀.₅Ga₀.₅As under Al₂O₃", "stack": "Al₂O₃ on As-terminated In₀.₅Ga₀.₅As(001)", "model": "The clean cell has 247 atoms and is 11.8 × 11.7 Å in the plane. It repeats 20 Å of In₀.₅Ga₀.₅As and 12 Å of amorphous Al₂O₃, with no vacuum. The cell is a periodic stack of 20 Å of In₀.₅Ga₀.₅As(001), at its own r²SCAN lattice in the plane, and 12 Å of amorphous Al₂O₃, of about 3.2 g/cm³. The alloy is ordered, with In and Ga in alternate planes that are normal to the interface. The channel's two faces have 13 As–Al and 4 As–H bonds, and 4 As–As between their own atoms. The film has just enough oxygen to close every shell. The learned potentials NEP89 and PET-MAD melted the film and cooled it over about 110 ps, with restraints that kept the faces' chosen bonds, the layers and a small dipole, and kept it from crystallising. It was chosen from several such quenches for a clean gap and a weak field in the channel, in r²SCAN. r²SCAN made and undid 12 defects in it, to let it settle, and relaxed its atoms and its period. A real interface has many local structures, and this is only one model. Its faces' As was allowed to bond to the film's metal but not to O, which sets a large dipole. Seven As atoms there are threefold. In HSE06 the film's bands, and probably its defects' levels with them, lie 1.7 eV lower against the channel than on a cation-terminated (001) face, and the barrier for electrons is 1.1 eV in place of 2.8. Measured barriers are nearer the latter.", "method": "XPS binding energies by ΔSCF in VASP 6.6.1, with plane waves to 420 eV and PAW potentials, in the screened hybrid HSE06, the meta-GGA r²SCAN and the GGA PBEsol, each self-consistent. A binding energy is the total energy with one core electron taken from one atom, less the ground state's, with the atoms held. The valence electrons relax about the hole. The hole is spherical and has no spin, and the other core electrons are frozen, so there are no multiplets, spin–orbit splittings, satellites or widths. The structures were relaxed beforehand in our DFT code's HSE06. The runs have the one k-point (¼, ¼, ¼). The electron leaves the cell, and the hole's periodic images are removed by this study's own solution of Komsa and Pasquarello's model, with the layers' calculated optical permittivities. That leaves a lone hole at its nearest interface, with the thick layer on each side going on for ever, and with any layer of under 8.5 Å between them as it is. No layer has free carriers. The defect has the lowest form that a search found near its site, from starts that were built by rule or proposed by learned potentials. It's named as it was built, and its bonds show what it became. Only a few of the added and near atoms have a hole. Most near ones were picked for a bond to an added atom or for the largest change of their potential in our DFT code, so they aren't typical. Each charge has the spin that a search for lower electronic states found in our DFT code, and keeps it with the hole. Of the charges that stayed at the defect, those given are up to three that HSE06 has lowest as the Fermi level crosses the gap of In₀.₅Ga₀.₅As, with the one at its top, and the neutral one of a bare O vacancy. None under −4 was tried, and those over +4 only for some impurities and added protons. The defect's own images are removed by that model too, with static permittivities, and its cell is lined up with the clean stack at the far atoms. The PAW files are Al_GW, As_GW, Ga_d, H, In_d and O. VASP's warning from BRMIX comes once, as a charged cell's run starts from neutral atoms' densities, and is harmless there. Where mixing didn't settle, a run went on by direct minimisation, and any error from FEXCP is that first try's.", "known_errors": "Against measurements, this study's HSE06 values (r²SCAN's at metals) were off on average by 0.32 eV (28.4%) in 55 shifts of atoms at interfaces or defects (with the right sign in 50 of the 51 of 0.3 eV or more), 0.33 eV (12.1%) in 16 shifts between layers (with the right sign in 16 of the 16 of 0.3 eV or more) and 0.42 eV (42% of a typical shift of 1 eV) in 38 lines counted from another element's or from a metal's Fermi level. Our marks are 25% with nine right signs in ten for each of the first two groups, and 0.5 eV for the third. By those, the first misses. Without GeO₂'s values, whose miss led us to change Ge's PAW file, the first group was 0.29 eV (26.6%) off, and the first misses. 49 more measured values have no calculated one. A measured peak's assignment to a bonding is itself often inferred, and some were measured on another shell, as Ga's and Ge's 3d. Of the shifts in the first two groups, As's 2 were 0.53 eV (54%) off. As a test of the frozen core, HSE06's shifts between gas molecules were set against all-electron ΔSCF in PySCF: As 3d was, in one shift, 0.16 eV (4%) too large. In r²SCAN, a cell of twice the area moved six shifts in three clean stacks by up to 0.04 eV (4% of a shift of 1 eV), and a 4 × 4 mesh of k-points by up to 0.01. A shift between two layers includes this model's interface dipole. Its error can only be judged from the band offsets, which have the functional's own error too. In our DFT code's HSE06 its barrier for holes from In₀.₅Ga₀.₅As into amorphous Al₂O₃, as a mean over its interfaces, is 1.17 eV (44%) over one laboratory's measurement. Over this study's defects the size checks average 0.02, 0.03 and 0.07 eV at charges 0, ±1 and ±2 (about 9, 3 and 6% of the initial-state changes), though far-reaching forms have none. At ±3 and ±4, where few have one, the correction for the defect's images averages 0.4 eV (25%). No higher charge has one, so those are the least sure. ", "notes": ["With the defect in charge +2, As100 lies 1.6 Å from its own site in the clean stack.", "With the defect in charge 0, As97 lies 1.5 Å from its own site in the clean stack."], "conventions": "A shift is positive where the binding energy is higher, and counts from a layer's mean line in the clean stack: As 3d from that of the In₀.₅Ga₀.₅As. A mean line is that of the layer's regular inner atoms, with their mean initial state and the mean screening of up to three of them. A shift's initial-state part is that of the core's Kohn–Sham level in the ground state, and its final-state part is the rest, which comes from how the hole is screened. Each binding energy is calculated as a difference from the same line in a gas. A shift uses no measured value. The valence edge of In₀.₅Ga₀.₅As is its bulk's, at the layer's middle in the clean stack, in each functional's own bands, and a crystal's includes spin–orbit coupling. Its distance from this cell's last filled level is our DFT code's, with r²SCAN's for PBEsol. A measurement from the Fermi level is higher by that level's height over the edge. An IAO charge is an atom's charge in our DFT code's intrinsic atomic orbitals, in HSE06, without the hole. Atoms keep their numbers in the clean stack. A depth counts from the plane that divides two layers, which an interface's own atoms can lie on either side of. Interface 1 is the upper As-terminated (001) face of In₀.₅Ga₀.₅As under Al₂O₃. Interface 2 is the lower As-terminated (001) face of In₀.₅Ga₀.₅As under Al₂O₃. Added atoms follow the last. A change is an atom's binding energy with the defect, less its own in the clean stack. Places in Å count from the defect's centre, with z across the layers.", "mean_lines_of_the_clean_stack": [{"line": "As 3d", "layer": "In₀.₅Ga₀.₅As", "inner_atoms": 40, "of_which_a_hole_counts_in_the_mean": 1, "shift_eV": "the zero", "As 3d binding energy from the valence edge of In₀.₅Ga₀.₅As, less that of gaseous AsH₃ from the vacuum, eV": {"HSE06": -8.48, "r²SCAN": -8.38, "PBEsol": -8.05}, "standard_deviation_of_their_initial_state_shifts_in_PBEsol_eV": 0.08, "slope_of_the_layer's_initial_state_shifts_along_z_in_PBEsol_eV_per_nm": 0.02, "part of the line that is screening by the other layers, in the continuum model, eV": 0.02}], "the_same_atoms_in_the_clean_stack": [{"atom": "As103", "place": "1.3 Å into the In₀.₅Ga₀.₅As from interface 1", "bonds_angstrom": {"Al171": 2.424, "As100": 2.523, "Ga96": 2.638, "In95": 2.66}, "iao_charge": -0.18, "As 3d shift, eV": {"HSE06": 0.08, "r²SCAN": 0.07, "PBEsol": 0.03}, "parts_of_PBEsol's_shift_eV": {"initial_state": -0.04, "final_state": 0.07}}, {"atom": "As100", "place": "1.0 Å into the In₀.₅Ga₀.₅As from interface 1", "bonds_angstrom": {"As103": 2.523, "Ga92": 2.53, "In93": 2.626}, "bond_angles_degrees": [97, 97, 106], "iao_charge": -0.14, "As 3d shift, eV": {"HSE06": 0.29, "r²SCAN": 0.27, "PBEsol": 0.22}, "parts_of_PBEsol's_shift_eV": {"initial_state": 0.22, "final_state": 0.0}}, {"atom": "As97", "place": "1.1 Å into the In₀.₅Ga₀.₅As from interface 1", "bonds_angstrom": {"Al113": 2.412, "Ga90": 2.473, "In89": 2.631}, "bond_angles_degrees": [102, 107, 116], "iao_charge": -0.35, "As 3d shift, eV": {"HSE06": -0.61, "r²SCAN": -0.61, "PBEsol": -0.55}, "parts_of_PBEsol's_shift_eV": {"initial_state": -0.59, "final_state": 0.04}}], "with_the_defect": [{"charge": "+2", "net_spin_moment_mu_B": 0, "Fermi levels at which our DFT code's HSE06 has it lowest of the charges that stayed at the defect, in eV over the valence edge of In₀.₅Ga₀.₅As where that layer comes nearest, in a gap of 0.52 eV": [0.0, 0.38], "place": "1.1 Å into the In₀.₅Ga₀.₅As from interface 1", "new_bonds_angstrom": {"As97–As100": 2.44, "As100–H249": 1.51, "As103–H248": 1.51}, "broken_bonds_angstrom": {"As100–As103": 4.33, "Al184–O214": 2.76}, "atoms_with_a_hole": [{"atom": "As103", "which": "bonded to the added H", "place": "1.4 Å into the In₀.₅Ga₀.₅As from interface 1", "bonds_angstrom": {"H248": 1.512, "Al171": 2.448, "Ga96": 2.531, "In95": 2.656}, "iao_charge": -0.12, "As 3d shift, eV": {"HSE06": 0.89, "r²SCAN": 0.87, "PBEsol": 0.7}, "parts_of_PBEsol's_shift_eV": {"initial_state": 0.34, "final_state": 0.36}, "change_eV": {"HSE06": 0.81, "r²SCAN": 0.81, "PBEsol": 0.67}, "parts_of_PBEsol's_change_eV": {"initial_state": 0.39, "final_state": 0.28}}, {"atom": "As100", "which": "bonded to the added H", "place": "1.4 Å into the In₀.₅Ga₀.₅As from interface 1", "bonds_angstrom": {"H249": 1.513, "As97": 2.445, "Ga92": 2.502, "In93": 2.709}, "iao_charge": 0.12, "As 3d shift, eV": {"HSE06": 1.73, "r²SCAN": 1.7, "PBEsol": 1.43}, "parts_of_PBEsol's_shift_eV": {"initial_state": 1.24, "final_state": 0.19}, "change_eV": {"HSE06": 1.45, "r²SCAN": 1.43, "PBEsol": 1.21}, "parts_of_PBEsol's_change_eV": {"initial_state": 1.02, "final_state": 0.19}}, {"atom": "As97", "which": "4.3 Å from the defect's centre", "place": "1.2 Å into the In₀.₅Ga₀.₅As from interface 1", "bonds_angstrom": {"As100": 2.445, "Al113": 2.46, "Ga90": 2.6, "In89": 2.704}, "iao_charge": -0.14, "As 3d shift, eV": {"HSE06": 1.02, "r²SCAN": 0.95, "PBEsol": 0.79}, "parts_of_PBEsol's_shift_eV": {"initial_state": 0.7, "final_state": 0.09}, "change_eV": {"HSE06": 1.62, "r²SCAN": 1.56, "PBEsol": 1.34}, "parts_of_PBEsol's_change_eV": {"initial_state": 1.29, "final_state": 0.05}}], "near_atoms_angstrom": {"H248": [0.9, -0.47, -0.59], "As100": [-1.4, 1.26, -0.3], "H249": [-1.36, 0.78, 1.14], "As103": [1.87, -1.58, -0.24], "In93": [0.78, 2.4, -1.42], "Ga92": [-2.48, -0.5, -1.7], "O145": [1.99, 0.32, 2.41], "Al171": [1.99, -1.48, 2.2], "Al117": [0.82, 1.53, 3.11], "As84": [-1.0, -2.15, -2.78], "O201": [-0.31, 2.7, 2.6], "As87": [2.4, 0.87, -2.81], "In95": [0.53, -3.64, -1.24], "Ga96": [3.87, -0.67, -1.49], "H105": [-3.84, -1.57, 1.12], "In79": [0.73, -0.68, -4.2], "As97": [-3.07, 3.04, -0.09], "O232": [-0.17, 0.69, 4.36], "O246": [1.95, -3.42, 2.12], "As82": [-0.82, 3.64, -3.07], "O191": [3.84, -1.84, 2.68], "Al113": [-3.36, 3.42, 2.33], "O222": [-3.77, 2.23, 3.5]}, "PBEsol's initial-state changes of the near atoms' lines, with no hole, eV": {"As100 3d": 1.02, "As103 3d": 0.39, "In93 3d": 0.65, "Ga92 2p": 0.48, "O145 1s": 0.69, "Al171 2p": 0.58, "Al117 2p": 0.35, "As84 3d": 0.52, "O201 1s": 0.56, "As87 3d": 0.54, "In95 3d": 0.37, "Ga96 2p": 0.34, "In79 3d": 0.37, "As97 3d": 1.29, "O232 1s": 0.52, "O246 1s": 0.32, "As82 3d": 0.36, "O191 1s": 0.36, "Al113 2p": 0.51, "O222 1s": 0.43}}, {"charge": "0", "net_spin_moment_mu_B": 0, "Fermi levels at which our DFT code's HSE06 has it lowest of the charges that stayed at the defect, in eV over the valence edge of In₀.₅Ga₀.₅As where that layer comes nearest, in a gap of 0.52 eV": [0.38, 0.52], "place": "1.2 Å into the In₀.₅Ga₀.₅As from interface 1", "new_bonds_angstrom": {"As100–H249": 1.52, "As103–H248": 1.5}, "broken_bonds_angstrom": {"As100–As103": 3.81}, "atoms_with_a_hole": [{"atom": "As103", "which": "bonded to the added H", "place": "1.4 Å into the In₀.₅Ga₀.₅As from interface 1", "bonds_angstrom": {"H248": 1.505, "Al171": 2.454, "Ga96": 2.525, "In95": 2.647}, "iao_charge": -0.14, "As 3d shift, eV": {"HSE06": 0.37, "r²SCAN": 0.37, "PBEsol": 0.27}, "parts_of_PBEsol's_shift_eV": {"initial_state": -0.1, "final_state": 0.37}, "change_eV": {"HSE06": 0.29, "r²SCAN": 0.31, "PBEsol": 0.24}, "parts_of_PBEsol's_change_eV": {"initial_state": -0.06, "final_state": 0.3}}, {"atom": "As100", "which": "bonded to the added H", "place": "0.8 Å into the In₀.₅Ga₀.₅As from interface 1", "bonds_angstrom": {"H249": 1.52, "Ga92": 2.497, "In93": 2.653}, "bond_angles_degrees": [91, 92, 98], "iao_charge": -0.16, "As 3d shift, eV": {"HSE06": 0.34, "r²SCAN": 0.36, "PBEsol": 0.26}, "parts_of_PBEsol's_shift_eV": {"initial_state": 0.01, "final_state": 0.25}, "change_eV": {"HSE06": 0.06, "r²SCAN": 0.09, "PBEsol": 0.04}, "parts_of_PBEsol's_change_eV": {"initial_state": -0.21, "final_state": 0.25}}, {"atom": "As97", "which": "5.5 Å from the defect's centre", "place": "1.0 Å into the In₀.₅Ga₀.₅As from interface 1", "bonds_angstrom": {"Ga90": 2.419, "Al113": 2.466, "In89": 2.662}, "bond_angles_degrees": [107, 109, 131], "iao_charge": -0.38, "As 3d shift, eV": {"HSE06": -0.36, "r²SCAN": -0.37, "PBEsol": -0.34}, "parts_of_PBEsol's_shift_eV": {"initial_state": -0.46, "final_state": 0.12}, "change_eV": {"HSE06": 0.24, "r²SCAN": 0.24, "PBEsol": 0.21}, "parts_of_PBEsol's_change_eV": {"initial_state": 0.13, "final_state": 0.08}}], "near_atoms_angstrom": {"As100": [-0.94, 0.66, 0.39], "H248": [0.99, -0.66, -0.64], "In93": [0.57, 2.12, -1.23], "As103": [1.96, -1.73, -0.22], "Ga92": [-2.26, -0.55, -1.36], "H249": [-2.01, 1.74, 0.47], "O145": [1.78, 0.13, 2.45], "Al117": [0.43, 1.34, 2.88], "Al171": [1.83, -1.64, 2.23], "As84": [-0.99, -2.24, -2.67], "As87": [2.38, 0.82, -2.7], "O201": [-0.67, 2.66, 2.68], "In95": [0.53, -3.77, -1.14], "In79": [0.73, -0.75, -4.07], "Ga96": [3.93, -0.7, -1.41], "O246": [1.77, -3.57, 2.15], "As83": [-3.61, 0.91, -2.8], "O191": [3.68, -1.99, 2.73], "Al113": [-3.51, 3.34, 2.49], "As97": [-3.76, 4.07, 0.14], "Al114": [3.53, -3.76, 2.29], "O222": [-3.87, 2.06, 3.59], "In89": [-5.19, 2.19, -1.09]}, "PBEsol's initial-state changes of the near atoms' lines, with no hole, eV": {"As100 3d": -0.21, "In93 3d": 0.14, "As103 3d": -0.06, "Ga92 2p": 0.09, "O145 1s": 0.03, "Al117 2p": 0.07, "Al171 2p": 0.13, "As84 3d": 0.16, "As87 3d": 0.16, "O201 1s": 0.1, "In95 3d": 0.06, "In79 3d": 0.06, "Ga96 2p": 0.05, "O246 1s": 0.01, "As83 3d": 0.13, "O191 1s": 0.02, "Al113 2p": 0.29, "As97 3d": 0.13, "Al114 2p": 0.03, "O222 1s": -0.05, "In89 3d": 0.17}}], "agreement_of_the_functionals_on_the_changes": {"margin": 0.1, "all methods": {"on_each_atom's_sign": {"agree": 5, "disagree": 0, "too_close_to_tell": 1}, "on_each_pair's_order": {"agree": 14, "disagree": 0, "too_close_to_tell": 1}}, "r²SCAN against HSE06": {"on_each_atom's_sign": {"agree": 5, "disagree": 0, "too_close_to_tell": 1}, "on_each_pair's_order": {"agree": 14, "disagree": 0, "too_close_to_tell": 1}, "mean_difference": -0.005, "mean_absolute_difference_as_percent_of_the_mean_size": 2.9, "mean_absolute_difference_in_changes_between_atoms_as_percent_of_their_mean_size": 4.8}, "PBEsol against HSE06": {"on_each_atom's_sign": {"agree": 5, "disagree": 0, "too_close_to_tell": 1}, "on_each_pair's_order": {"agree": 14, "disagree": 0, "too_close_to_tell": 1}, "mean_difference": -0.127, "mean_absolute_difference_as_percent_of_the_mean_size": 17.0, "mean_absolute_difference_in_changes_between_atoms_as_percent_of_their_mean_size": 16.9}}, "median minutes for one hole on 32 CPUs, with each functional starting from the last one's orbitals": {"PBEsol": 5.0, "r²SCAN": 7.4, "HSE06": 35.3}, "run_times": ["single points of the ground state in VASP, in PBEsol, then r²SCAN, then HSE06, 3 runs (247 to 249 atoms): 3,689 to 4,898 s each on 32 vCPUs (AMD EPYC).", "single points with a core hole in VASP, in PBEsol, then r²SCAN, then HSE06, 10 runs (247 to 249 atoms): 2,749 to 3,952 s each on 32 vCPUs (AMD EPYC, Intel Xeon)."]}